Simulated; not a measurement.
{"material": "amorphous Si₅₀S₅₀", "nominal_atomic_percent": {"S": 50.0, "Si": 50.0}, "how_its_cells_were_made": "A learned potential (a NEP) cooled 6 melts of about 100 atoms (starting temperature 1200 K) at 0.7 K/ps, under 0.3 GPa, and another, PET-MAD, annealed them. VASP, in r²SCAN+rVV10 without spin, then relaxed each glass's atoms and volume at 0 K. The melts were cooled under a load, which was chosen to bring six trial glasses near their measured densities. So fast a quench leaves more disorder than a real glass has, and the composition may really crystallise or unmix.", "cell": "Number 2 of 6. One cell's values scatter about the glass's.", "atoms_in_the_cell": {"S": 50, "Si": 50}, "structure": {"method": "A learned potential's quench, last relaxed in r²SCAN+rVV10 by our DFT code.", "cubic_cell_side_angstrom": 13.423, "positions_angstrom": {"S": [[11.19, 11.02, 10.74], [1.33, 5.54, 5.52], [6.88, 8.02, 6.73], [0.06, 1.79, 7.38], [0.57, 9.03, 4.13], [3.6, 10.64, 3.15], [1.62, 5.02, 9.39], [4.9, 6.2, 9.35], [11.78, 11.28, 7.04], [4.58, 2.91, 9.5], [4.13, 12.97, 10.68], [8.93, 8.39, 11.84], [3.69, 8.36, 5.74], [2.3, 11.28, 6.26], [7.1, 1.02, 10.99], [4.84, 2.07, 13.12], [0.85, 12.33, 9.32], [8.09, 4.07, 9.73], [1.16, 11.87, 1.28], [8.62, 11.97, 5.75], [12.66, 0.28, 12.62], [7.3, 10.03, 3.2], [6.22, 9.13, 10.07], [10.02, 1.18, 8.2], [8.94, 5.27, 6.57], [11.97, 9.44, 0.29], [8.72, 10.49, 8.62], [3.38, 9.99, 13.32], [0.18, 8.7, 10.73], [2.96, 4.46, 2.88], [6.83, 2.05, 6.36], [1.42, 1.8, 10.64], [13.42, 12.21, 4.28], [10.17, 8.62, 5.88], [9.57, 7.27, 9.04], [3.16, 4.71, 12.26], [11.23, 4.79, 4.16], [11.55, 4.52, 8.96], [6.07, 13.08, 3.98], [5.51, 11.1, 7.27], [2.85, 9.31, 8.96], [4.91, 5.2, 5.81], [12.87, 1.93, 3.91], [3.3, 2.4, 5.68], [9.64, 7.59, 2.65], [6.5, 5.83, 12.66], [6.65, 11.07, 12.67], [5.95, 3.03, 3.36], [4.96, 7.54, 2.02], [8.53, 4.43, 1.85]], "Si": [[12.35, 1.3, 1.86], [11.26, 3.49, 10.85], [12.79, 4.18, 12.51], [9.68, 6.1, 1.09], [6.82, 9.65, 8.1], [3.59, 4.71, 10.16], [2.02, 13.19, 10.91], [2.46, 9.8, 4.74], [3.62, 8.12, 12.24], [8.88, 9.45, 1.85], [10.04, 1.44, 1.31], [11.5, 1.41, 6.63], [0.72, 12.13, 12.63], [4.33, 8.18, 10.0], [3.37, 8.99, 1.83], [5.29, 3.15, 5.41], [0.13, 3.05, 1.01], [3.72, 9.96, 7.14], [9.82, 10.54, 6.77], [1.35, 7.87, 2.5], [13.41, 0.88, 9.31], [8.88, 7.37, 7.04], [9.54, 5.18, 8.63], [11.17, 1.22, 10.03], [1.26, 5.66, 3.35], [9.36, 1.43, 3.57], [10.88, 12.93, 11.66], [6.89, 1.4, 13.13], [13.31, 7.75, 0.65], [10.56, 11.3, 1.93], [1.28, 7.5, 12.17], [7.13, 1.53, 4.27], [5.01, 1.49, 11.06], [8.58, 6.39, 12.52], [7.55, 9.21, 13.3], [7.45, 12.64, 0.5], [3.05, 4.43, 5.02], [8.66, 3.02, 0.2], [12.74, 12.41, 2.25], [11.69, 12.74, 5.42], [12.74, 4.63, 2.55], [9.19, 4.25, 11.59], [11.99, 5.79, 0.66], [1.2, 5.27, 11.49], [5.65, 7.64, 13.41], [7.51, 12.1, 2.79], [9.72, 12.79, 0.28], [12.82, 10.29, 11.91], [9.76, 12.56, 3.96], [11.05, 2.72, 4.68]]}}, "density": {"method": "The volume that VASP's r²SCAN+rVV10 gave after the learned potential's quench.", "known_error": "It was about 4% under the measured density in 32 chalcogenide glasses and films.", "g_per_cm3": 2.06}, "thermal_conductivity": {"method": "Calculated by the harmonic theory of Allen and Feldman, in r²SCAN+rVV10 without spin, by our plane-wave PAW DFT code. That relaxed the cell's atoms again at its volume, to 0.003 eV/Å, and found its force constants by perturbation theory, at 300 eV and Γ. They were interpolated to 4×4×4 wavevectors. The long-ranged forces of the Born charges are left out in this cell, where the filled and empty levels at that k-point, which may be a defect's, lie within 0.5 eV, and the levels there are smeared by 0.05 eV. A mode's diffusivity sums its couplings to the others by the heat flux, and we gave that sum's delta function a Gaussian's standard deviation of 0.87 meV, which is four spacings of the lower half of the modes. The modes have Bose–Einstein statistics, and the structure is frozen at every temperature. Anharmonicity, the long free paths of sound waves, any electrons' heat and a film's interfaces are left out.", "known_error": "It usually reads low, and it failed its check on changes. For about 35 chalcogenide glasses and films at room temperature, it gave a median of about 0.75 of the measured value, and 0.6 to 1.15 for eight in ten. Most bulk selenides read about 0.7, as did Ge₂Sb₂Te₅, the best-measured film, while one laboratory's films and two Te-rich glasses mostly read high. It followed the changes among bulk Ge–Ga–Se glasses, but among like tellurides it did worse than assuming none. Other temperatures are unchecked, and many such glasses soften or crystallise below 600 K.", "at_300_k_w_per_m_k": 0.333, "along_x_y_and_z_at_300_k_w_per_m_k": [0.339, 0.348, 0.311], "by_temperature_w_per_m_k": {"100 K": 0.227, "150 K": 0.276, "200 K": 0.304, "250 K": 0.321, "300 K": 0.333, "400 K": 0.345, "500 K": 0.352, "600 K": 0.356}}, "run_times": ["r²SCAN+rVV10 relaxation, perturbation theory and Allen–Feldman sums in our DFT code (100 atoms): 342 s on 16 vCPUs (AMD EPYC)."]}